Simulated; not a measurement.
{"formula": "NiCu2Zn9", "space_group": "P-1", "property": "plasma frequency and Fermi velocity", "method": {"name": "r²SCAN", "program": "The DFT code and BoltzTraP2 26.3.1", "known_error": "In our tests on 28 metals, its plasma frequencies missed the measured ones by 13% in the median and were mostly too high, most of all in the magnets Fe and FeSn, at 1.7 and 2.6 times the measured."}, "notes": ["BoltzTraP2 interpolated the bands from 5686 irreducible k-points. The sums over the Fermi surface are at 300 K, without spin–orbit coupling. The plasma frequency is Drude's, unscreened. All electrons are taken to have one mean free path λ, which isn't calculated. Correlations that make electrons heavier are left out."], "caution": "The crystal's structure or ground state is in some doubt; see the notes after the results.", "structure": {"cell": {"a": 4.593, "b": 4.577, "c": 7.806, "alpha": 73.77, "beta": 94.83, "gamma": 99.27}, "sites": [["Ni", "1a", 0, 0, 0], ["Cu", "2i", 0.2518, 0.9161, 0.5838], ["Zn", "1h", 0.5, 0.5, 0.5], ["Zn", "2i", -0.0011, 0.6735, 0.3322], ["Zn", "2i", 0.2454, 0.2381, 0.2532], ["Zn", "2i", 0.2415, 0.5823, 0.9171], ["Zn", "2i", 0.4952, 0.1598, 0.8369]], "relaxed_in": "r²SCAN", "starting_structure": "a calculated one from the Alexandria database"}, "values": {"plasma_frequency_eV": 7.84, "rms_fermi_velocity_1e5_m_per_s": 11.1, "resistivity_times_mean_free_path_1e-16_ohm_m2": 9.25, "lowest_plasma_frequency_eV": 7.67, "highest_plasma_frequency_eV": 8.14, "resistivity_times_mean_free_path_along_best_axis_1e-16_ohm_m2": 8.78, "resistivity_times_mean_free_path_along_worst_axis_1e-16_ohm_m2": 9.6}, "ground_state": {"method": "r²SCAN", "program": "dft", "energy_above_hull_meV_per_atom": 62, "magnetic_order": "none"}, "notes_on_the_results": {"notes": ["The plasma frequency is 8.14 eV at 13° from the normal to the ab plane, 7.71 at 16° from [110] and 7.67 at 10° from [1−10], with a root mean square of 7.84. On their own k-mesh, these sums have 0.25 states per eV and atom at the Fermi level.", "The resistivity times λ is 8.78 × 10⁻¹⁶ Ω m² at 19° from the normal to the ab plane, 9.42 at 12° from a and 9.60 at 29° from [111], with a harmonic mean of 9.25.", "The remaining notes are on the crystal's structure and ground state.", "The crystal's relaxation moved far from the starting structure."]}, "run_times": {"this_property": ["r²SCAN single point with band energies, 11 runs (12 atoms, 320 k-points): from 22 s (bands at 252 k-points) to 54 s (bands at 1,421 k-points) on 16 vCPUs, summing to 6.5 min.", "BoltzTraP2, band interpolation and Boltzmann transport, 3 runs (12 atoms, 5 bands): from 10 s (252 irreducible k-points) to 23 s (2,004 irreducible k-points) on 4 vCPUs (AMD EPYC), summing to 46 s.", "BoltzTraP2, band interpolation and Boltzmann transport (12 atoms, 5 bands, 5,686 irreducible k-points): 79 s on 32 vCPUs (AMD EPYC).", "Together these used 2.5 vCPU-hours."]}}